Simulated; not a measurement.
{"material": "amorphous Ca₀.₆Si₀.₄O₁.₄ on GaN", "family": "amorphous insulators on GaN and silicon carbide", "design": {"channel": "GaN", "host": "Ca", "guest": "Si", "share": 0.4, "nitrogen": 0}, "what": "one periodic stack of amorphous Ca₀.₆Si₀.₄O₁.₄ and GaN(0001), with two interfaces", "formula": "Ca30Ga120H18N120O79Si20", "method": "Quenched from the melt with the learned potential PET-MAD, and partly relaxed in r²SCAN with the channel's inner planes held. The barriers use this stack's line-up, HSE06 edges for the channel, and dielectric-dependent PBE0 edges for the vibrating glass. The channel is two mirrored halves, whose backs are capped with hydrogen and face each other across a gap.", "check_against_measurements": {"summary": "Barriers for holes were compared with 18 photoemission values from three groups, mostly of simple oxides on GaN. A change of insulator within one group's values was 0.63 eV off, against 1.03 eV for predicting no change, but among the metal oxides alone it was hardly better than predicting no change. Barriers for electrons failed the same check (1.6 eV off, no better than no change), and oxynitrides, the interface's own dipole and the other properties are unchecked.", "properties": {"barrier for holes": {"bar": "missed, with an error in a change of 0.63 eV, where 0.5 was allowed and predicting no change gives 1.03", "least_change_taken_as_resolved": "0.65 eV"}}, "failed": {"barrier for electrons": "an error in a change of 1.63 eV, against a bar of 0.50 and 1.60 for predicting no change"}}, "known_limit": "Against 12 measured cases on GaN and SiC, ten of this method's conduction edges were within about 0.8 eV, as often high as low. MgO's was about 3 eV too low, and that of an oxide of Al and Ti 1.5 eV too high. So a change in the barrier for electrons between insulators was no better than predicting none.", "caveats": ["By our own rule, a cell is partly crystallised if its cations' strongest Bragg peak is over half a perfect crystal's. Glassy ones have 0.15 to 0.4 of it, and some lie between.", "The hybrid's gaps of these glasses can miss those of real films by about 2 eV either way. Silica's is 9.9 eV against a measured 8.9 (Afanas'ev and Stesmans, 2000), and MgO's barriers on GaN are 2.3 eV for holes and 0.1 for electrons, against a measured 1.2 and 2.8 (Supardan and colleagues, 2019)."], "quench_ps": 13.8, "partly_crystallised": false, "strongest_bragg_peak_of_the_cations": 0.212, "barriers_ev": {"electrons": 1.183, "holes": 2.438}, "r2scan_gap_at_one_k_point_ev": 2.415, "largest_force_left_ev_angstrom": 0.081, "structure_from_learned_potential": {"lattice_angstrom": [[9.567, 5.524, 0.0], [-9.567, 5.524, 0.0], [0.0, 0.0, 50.131]], "sites_fractional": [["Ga", 0.0013, 0.5004, 0.5596], ["Ga", 0.172, 0.8378, 0.5626], ["Ga", 0.0038, 0.0015, 0.5597], ["Ga", 0.1619, 0.3314, 0.5603], ["Ga", 0.3342, 0.6678, 0.5525], ["Ga", 0.3347, 0.1709, 0.5602], ["Ga", 0.4976, 0.511, 0.562], ["Ga", 0.6766, 0.8389, 0.563], ["Ga", 0.5004, 0.004, 0.5575], ["Ga", 0.667, 0.3389, 0.56], ["Ga", 0.835, 0.665, 0.562], ["Ga", 0.832, 0.1703, 0.5565], ["N", 0.1688, 0.6717, 0.5462], ["N", 0.3337, 0.0021, 0.5465], ["N", 0.1668, 0.1684, 0.5467], ["N", 0.3286, 0.498, 0.5459], ["N", 0.5066, 0.8358, 0.5483], ["N", 0.5011, 0.3437, 0.5483], ["N", 0.6705, 0.6725, 0.5482], ["N", 0.8353, 0.002, 0.5471], ["N", 0.6643, 0.1707, 0.5451], ["N", 0.8345, 0.5009, 0.5468], ["N", 0.0029, 0.833, 0.5482], ["N", 0.0002, 0.3343, 0.5457], ["Ga", 0.1648, 0.6676, 0.5074], ["Ga", 0.3321, 0.9999, 0.5081], ["Ga", 0.1665, 0.1666, 0.5081], ["Ga", 0.3329, 0.4974, 0.5072], ["Ga", 0.5035, 0.8354, 0.5076], ["Ga", 0.5003, 0.3349, 0.5089], ["Ga", 0.6677, 0.6675, 0.5091], ["Ga", 0.8337, 0.9995, 0.5081], ["Ga", 0.6665, 0.1682, 0.5071], ["Ga", 0.8331, 0.5001, 0.5083], ["Ga", 0.0002, 0.8326, 0.509], ["Ga", 0.0008, 0.3341, 0.5075], ["N", 0.0, 0.5, 0.4951], ["N", 0.1667, 0.8333, 0.4951], ["N", 0.0, 0.0, 0.4951], ["N", 0.1667, 0.3333, 0.4951], ["N", 0.3333, 0.6667, 0.4951], ["N", 0.3333, 0.1667, 0.4951], ["N", 0.5, 0.5, 0.4951], ["N", 0.6667, 0.8333, 0.4951], ["N", 0.5, 0.0, 0.4951], ["N", 0.6667, 0.3333, 0.4951], ["N", 0.8333, 0.6667, 0.4951], ["N", 0.8333, 0.1667, 0.4951], ["Ga", 0.0, 0.5, 0.4561], ["Ga", 0.1667, 0.8333, 0.4561], ["Ga", 0.0, 0.0, 0.4561], ["Ga", 0.1667, 0.3333, 0.4561], ["Ga", 0.3333, 0.6667, 0.4561], ["Ga", 0.3333, 0.1667, 0.4561], ["Ga", 0.5, 0.5, 0.4561], ["Ga", 0.6667, 0.8333, 0.4561], ["Ga", 0.5, 0.0, 0.4561], ["Ga", 0.6667, 0.3333, 0.4561], ["Ga", 0.8333, 0.6667, 0.4561], ["Ga", 0.8333, 0.1667, 0.4561], ["N", 0.1667, 0.6667, 0.4433], ["N", 0.3333, 1.0, 0.4433], ["N", 0.1667, 0.1667, 0.4433], ["N", 0.3333, 0.5, 0.4433], ["N", 0.5, 0.8333, 0.4433], ["N", 0.5, 0.3333, 0.4433], ["N", 0.6667, 0.6667, 0.4433], ["N", 0.8333, 1.0, 0.4433], ["N", 0.6667, 0.1667, 0.4433], ["N", 0.8333, 0.5, 0.4433], ["N", 0.0, 0.8333, 0.4433], ["N", 1.0, 0.3333, 0.4433], ["Ga", 0.1667, 0.6667, 0.4043], ["Ga", 0.3333, 1.0, 0.4043], ["Ga", 0.1667, 0.1667, 0.4043], ["Ga", 0.3333, 0.5, 0.4043], ["Ga", 0.5, 0.8333, 0.4043], ["Ga", 0.5, 0.3333, 0.4043], ["Ga", 0.6667, 0.6667, 0.4043], ["Ga", 0.8333, 1.0, 0.4043], ["Ga", 0.6667, 0.1667, 0.4043], ["Ga", 0.8333, 0.5, 0.4043], ["Ga", 0.0, 0.8333, 0.4043], ["Ga", 1.0, 0.3333, 0.4043], ["N", 0.0, 0.5, 0.3915], ["N", 0.1667, 0.8333, 0.3915], ["N", 0.0, 0.0, 0.3915], ["N", 0.1667, 0.3333, 0.3915], ["N", 0.3333, 0.6667, 0.3915], ["N", 0.3333, 0.1667, 0.3915], ["N", 0.5, 0.5, 0.3915], ["N", 0.6667, 0.8333, 0.3915], ["N", 0.5, 0.0, 0.3915], ["N", 0.6667, 0.3333, 0.3915], ["N", 0.8333, 0.6667, 0.3915], ["N", 0.8333, 0.1667, 0.3915], ["Ga", 0.0, 0.5, 0.3525], ["Ga", 0.1667, 0.8333, 0.3525], ["Ga", 0.0, 0.0, 0.3525], ["Ga", 0.1667, 0.3333, 0.3525], ["Ga", 0.3333, 0.6667, 0.3525], ["Ga", 0.3333, 0.1667, 0.3525], ["Ga", 0.5, 0.5, 0.3525], ["Ga", 0.6667, 0.8333, 0.3525], ["Ga", 0.5, 0.0, 0.3525], ["Ga", 0.6667, 0.3333, 0.3525], ["Ga", 0.8333, 0.6667, 0.3525], ["Ga", 0.8333, 0.1667, 0.3525], ["N", 0.1667, 0.6667, 0.3397], ["N", 0.3333, 1.0, 0.3397], ["N", 0.1667, 0.1667, 0.3397], ["N", 0.3333, 0.5, 0.3397], ["N", 0.5, 0.8333, 0.3397], ["N", 0.5, 0.3333, 0.3397], ["N", 0.6667, 0.6667, 0.3397], ["N", 0.8333, 1.0, 0.3397], ["N", 0.6667, 0.1667, 0.3397], ["N", 0.8333, 0.5, 0.3397], ["N", 0.0, 0.8333, 0.3397], ["N", 1.0, 0.3333, 0.3397], ["H", 0.3333, 1.0, 0.3193], ["H", 0.1667, 0.1667, 0.3193], ["H", 0.3333, 0.5, 0.3193], ["H", 0.5, 0.8333, 0.3193], ["H", 0.6667, 0.6667, 0.3193], ["H", 0.6667, 0.1667, 0.3193], ["H", 0.8333, 0.5, 0.3193], ["H", 0.0, 0.8333, 0.3193], ["H", 1.0, 0.3333, 0.3193], ["Ga", 0.9987, 0.5121, 0.0047], ["Ga", 0.1476, 0.8102, 0.0009], ["Ga", 0.9978, 0.9978, 0.9987], ["Ga", 0.1662, 0.333, 0.9995], ["Ga", 0.3345, 0.6636, 0.001], ["Ga", 0.3277, 0.1624, 0.999], ["Ga", 0.5014, 0.4953, 0.9994], ["Ga", 0.6671, 0.8279, 0.9989], ["Ga", 0.4963, 0.9911, 0.0008], ["Ga", 0.663, 0.3246, 0.9964], ["Ga", 0.8464, 0.6585, 0.001], ["Ga", 0.8346, 0.1685, 0.9988], ["N", 0.1728, 0.6654, 0.0157], ["N", 0.3225, 0.9891, 0.0102], ["N", 0.1636, 0.1655, 0.0128], ["N", 0.3349, 0.4982, 0.0128], ["N", 0.5012, 0.8279, 0.0135], ["N", 0.4983, 0.3251, 0.0119], ["N", 0.6734, 0.6612, 0.0111], ["N", 0.831, 0.9987, 0.0119], ["N", 0.6622, 0.1597, 0.012], ["N", 0.8203, 0.4851, 0.015], ["N", 0.9976, 0.8334, 0.0139], ["N", 0.0022, 0.3396, 0.0121], ["Ga", 0.1684, 0.6674, 0.0535], ["Ga", 0.3317, 0.9989, 0.0509], ["Ga", 0.1663, 0.1664, 0.0514], ["Ga", 0.3335, 0.4996, 0.0515], ["Ga", 0.5006, 0.8327, 0.0519], ["Ga", 0.5008, 0.3322, 0.0508], ["Ga", 0.6675, 0.6659, 0.0509], ["Ga", 0.8329, 0.9997, 0.0509], ["Ga", 0.6668, 0.167, 0.0509], ["Ga", 0.8301, 0.4976, 0.0528], ["Ga", 0.9997, 0.8341, 0.0523], ["Ga", 0.0005, 0.3334, 0.0516], ["N", 0.0, 0.5, 0.0646], ["N", 0.1667, 0.8333, 0.0646], ["N", 0.0, 0.0, 0.0646], ["N", 0.1667, 0.3333, 0.0646], ["N", 0.3333, 0.6667, 0.0646], ["N", 0.3333, 0.1667, 0.0646], ["N", 0.5, 0.5, 0.0646], ["N", 0.6667, 0.8333, 0.0646], ["N", 0.5, 0.0, 0.0646], ["N", 0.6667, 0.3333, 0.0646], ["N", 0.8333, 0.6667, 0.0646], ["N", 0.8333, 0.1667, 0.0646], ["Ga", 0.0, 0.5, 0.1036], ["Ga", 0.1667, 0.8333, 0.1036], ["Ga", 0.0, 0.0, 0.1036], ["Ga", 0.1667, 0.3333, 0.1036], ["Ga", 0.3333, 0.6667, 0.1036], ["Ga", 0.3333, 0.1667, 0.1036], ["Ga", 0.5, 0.5, 0.1036], ["Ga", 0.6667, 0.8333, 0.1036], ["Ga", 0.5, 0.0, 0.1036], ["Ga", 0.6667, 0.3333, 0.1036], ["Ga", 0.8333, 0.6667, 0.1036], ["Ga", 0.8333, 0.1667, 0.1036], ["N", 0.1667, 0.6667, 0.1164], ["N", 0.3333, 1.0, 0.1164], ["N", 0.1667, 0.1667, 0.1164], ["N", 0.3333, 0.5, 0.1164], ["N", 0.5, 0.8333, 0.1164], ["N", 0.5, 0.3333, 0.1164], ["N", 0.6667, 0.6667, 0.1164], ["N", 0.8333, 1.0, 0.1164], ["N", 0.6667, 0.1667, 0.1164], ["N", 0.8333, 0.5, 0.1164], ["N", 0.0, 0.8333, 0.1164], ["N", 1.0, 0.3333, 0.1164], ["Ga", 0.1667, 0.6667, 0.1554], ["Ga", 0.3333, 1.0, 0.1554], ["Ga", 0.1667, 0.1667, 0.1554], ["Ga", 0.3333, 0.5, 0.1554], ["Ga", 0.5, 0.8333, 0.1554], ["Ga", 0.5, 0.3333, 0.1554], ["Ga", 0.6667, 0.6667, 0.1554], ["Ga", 0.8333, 1.0, 0.1554], ["Ga", 0.6667, 0.1667, 0.1554], ["Ga", 0.8333, 0.5, 0.1554], ["Ga", 0.0, 0.8333, 0.1554], ["Ga", 1.0, 0.3333, 0.1554], ["N", 0.0, 0.5, 0.1682], ["N", 0.1667, 0.8333, 0.1682], ["N", 0.0, 0.0, 0.1682], ["N", 0.1667, 0.3333, 0.1682], ["N", 0.3333, 0.6667, 0.1682], ["N", 0.3333, 0.1667, 0.1682], ["N", 0.5, 0.5, 0.1682], ["N", 0.6667, 0.8333, 0.1682], ["N", 0.5, 0.0, 0.1682], ["N", 0.6667, 0.3333, 0.1682], ["N", 0.8333, 0.6667, 0.1682], ["N", 0.8333, 0.1667, 0.1682], ["Ga", 0.0, 0.5, 0.2072], ["Ga", 0.1667, 0.8333, 0.2072], ["Ga", 0.0, 0.0, 0.2072], ["Ga", 0.1667, 0.3333, 0.2072], ["Ga", 0.3333, 0.6667, 0.2072], ["Ga", 0.3333, 0.1667, 0.2072], ["Ga", 0.5, 0.5, 0.2072], ["Ga", 0.6667, 0.8333, 0.2072], ["Ga", 0.5, 0.0, 0.2072], ["Ga", 0.6667, 0.3333, 0.2072], ["Ga", 0.8333, 0.6667, 0.2072], ["Ga", 0.8333, 0.1667, 0.2072], ["N", 0.1667, 0.6667, 0.22], ["N", 0.3333, 1.0, 0.22], ["N", 0.1667, 0.1667, 0.22], ["N", 0.3333, 0.5, 0.22], ["N", 0.5, 0.8333, 0.22], ["N", 0.5, 0.3333, 0.22], ["N", 0.6667, 0.6667, 0.22], ["N", 0.8333, 1.0, 0.22], ["N", 0.6667, 0.1667, 0.22], ["N", 0.8333, 0.5, 0.22], ["N", 0.0, 0.8333, 0.22], ["N", 1.0, 0.3333, 0.22], ["H", 0.3333, 1.0, 0.2403], ["H", 0.1667, 0.1667, 0.2403], ["H", 0.3333, 0.5, 0.2403], ["H", 0.5, 0.8333, 0.2403], ["H", 0.6667, 0.6667, 0.2403], ["H", 0.6667, 0.1667, 0.2403], ["H", 0.8333, 0.5, 0.2403], ["H", 0.0, 0.8333, 0.2403], ["H", 1.0, 0.3333, 0.2403], ["O", 0.7257, 0.8024, 0.7477], ["Si", 0.5469, 0.9792, 0.7236], ["Ca", 0.3559, 0.0197, 0.6193], ["O", 0.4787, 0.573, 0.5949], ["Ca", 0.0108, 0.6593, 0.6198], ["Ca", 0.6723, 0.1266, 0.9383], ["O", 0.4717, 0.6318, 0.7331], ["O", 0.8939, 0.0172, 0.6869], ["O", 0.6594, 0.2688, 0.8364], ["Ca", 0.1584, 0.9773, 0.9372], ["Si", 0.8875, 0.478, 0.7977], ["O", 0.9679, 0.3281, 0.6714], ["O", 0.0022, 0.9825, 0.9633], ["O", 0.5258, 0.0229, 0.5944], ["O", 0.2283, 0.0724, 0.7899], ["O", 0.1902, 0.1624, 0.7346], ["O", 0.9017, 0.7917, 0.6902], ["Si", 0.8728, 0.9667, 0.617], ["O", 0.7369, 0.9521, 0.9217], ["Ca", 0.9175, 0.4337, 0.9466], ["Ca", 0.9638, 0.1172, 0.9351], ["O", 0.8858, 0.3925, 0.8656], ["Ca", 0.5632, 0.9359, 0.7982], ["Ca", 0.1095, 0.2417, 0.6874], ["O", 0.462, 0.7913, 0.9258], ["O", 0.2768, 0.9993, 0.8385], ["O", 0.6607, 0.3065, 0.5969], ["Si", 0.851, 0.9424, 0.8258], ["Si", 0.2947, 0.9996, 0.8077], ["O", 0.7318, 0.3474, 0.7872], ["Si", 0.958, 0.93, 0.6716], ["O", 0.6144, 0.2444, 0.6893], ["O", 0.7656, 0.0246, 0.8173], ["O", 0.0357, 0.9923, 0.9032], ["Ca", 0.8154, 0.8452, 0.8924], ["O", 0.9852, 0.4094, 0.7962], ["Ca", 0.8966, 0.3013, 0.7508], ["O", 0.1846, 0.331, 0.9622], ["O", 0.4882, 0.9655, 0.964], ["O", 0.8621, 0.1996, 0.9634], ["Ca", 0.7651, 0.1142, 0.6705], ["O", 0.805, 0.1743, 0.5927], ["Si", 0.6457, 0.2754, 0.7207], ["Si", 0.4075, 0.3812, 0.6622], ["Ca", 0.284, 0.27, 0.8129], ["O", 0.3412, 0.5342, 0.8778], ["O", 0.0705, 0.3214, 0.874], ["Ca", 0.9267, 0.6265, 0.7087], ["O", 0.3005, 0.6783, 0.9652], ["O", 0.8238, 0.6413, 0.5978], ["O", 0.5616, 0.515, 0.6571], ["O", 0.1851, 0.6437, 0.7597], ["O", 0.8894, 0.52, 0.6615], ["O", 0.7683, 0.8249, 0.8491], ["O", 0.697, 0.3302, 0.9607], ["Si", 0.0216, 0.4959, 0.6688], ["Ca", 0.1852, 0.1832, 0.6221], ["O", 0.992, 0.6448, 0.9773], ["Ca", 0.9525, 0.2468, 0.83], ["O", 0.6913, 0.4886, 0.8669], ["O", 0.1321, 0.5589, 0.6445], ["O", 0.628, 0.7863, 0.964], ["Ca", 0.6617, 0.3626, 0.6493], ["Ca", 0.1537, 0.0629, 0.866], ["O", 0.8591, 0.254, 0.9102], ["O", 0.91, 0.1037, 0.6341], ["O", 0.1251, 0.0343, 0.6672], ["Ca", 0.5039, 0.4689, 0.8921], ["Si", 0.9723, 0.3711, 0.891], ["O", 0.6016, 0.929, 0.6987], ["Si", 0.2354, 0.3999, 0.8611], ["Ca", 0.952, 0.9328, 0.7635], ["O", 0.7245, 0.8714, 0.6009], ["Ca", 0.6667, 0.6565, 0.6208], ["O", 0.8546, 0.8436, 0.802], ["Ca", 0.4249, 0.4033, 0.7366], ["Ca", 0.2541, 0.5991, 0.7215], ["O", 0.0684, 0.5034, 0.9094], ["Ca", 0.2858, 0.548, 0.9213], ["Si", 0.5647, 0.7499, 0.7554], ["O", 0.2961, 0.2927, 0.8598], ["O", 0.3188, 0.1821, 0.9618], ["Si", 0.371, 0.8251, 0.9481], ["O", 0.3984, 0.9695, 0.7189], ["O", 0.8721, 0.8619, 0.6421], ["O", 0.7908, 0.4132, 0.7285], ["O", 0.5229, 0.3714, 0.8076], ["O", 0.6178, 0.6797, 0.914], ["O", 0.5044, 0.2563, 0.735], ["O", 0.2726, 0.3827, 0.6495], ["Ca", 0.3037, 0.0507, 0.7495], ["O", 0.9847, 0.1578, 0.7648], ["O", 0.1575, 0.3338, 0.5966], ["Si", 0.3283, 0.3292, 0.9519], ["O", 0.4102, 0.2408, 0.6508], ["O", 0.0262, 0.5062, 0.5947], ["O", 0.2473, 0.8463, 0.7925], ["O", 0.1157, 0.3564, 0.7292], ["O", 0.3264, 0.346, 0.9202], ["O", 0.8496, 0.5242, 0.8263], ["Si", 0.1346, 0.2536, 0.7508], ["Ca", 0.2507, 0.5411, 0.7919], ["O", 0.2564, 0.8504, 0.9349], ["O", 0.2045, 0.4178, 0.8296], ["Si", 0.6645, 0.1647, 0.6048], ["O", 0.0052, 0.0705, 0.8348], ["O", 0.0888, 0.5801, 0.6965], ["O", 0.478, 0.1021, 0.7996], ["O", 0.5407, 0.8897, 0.7513], ["O", 0.3646, 0.3469, 0.6939], ["O", 0.6692, 0.143, 0.7324], ["Si", 0.6158, 0.7999, 0.9324], ["Ca", 0.705, 0.6355, 0.8224], ["O", 0.3247, 0.1584, 0.5957], ["Si", 0.7659, 0.4173, 0.8521], ["Ca", 0.2863, 0.5366, 0.6173], ["Ca", 0.7048, 0.8002, 0.7026], ["O", 0.0019, 0.0032, 0.5969], ["O", 0.1945, 0.8346, 0.5985], ["Si", 0.59, 0.2729, 0.8073], ["Si", 0.1216, 0.7381, 0.7701], ["Ca", 0.9779, 0.3247, 0.6204], ["O", 0.2599, 0.3603, 0.7714], ["Ca", 0.3643, 0.1338, 0.6906], ["O", 0.6606, 0.1613, 0.6369], ["O", 0.9631, 0.6279, 0.7823], ["O", 0.5087, 0.7075, 0.7861], ["O", 0.0927, 0.8305, 0.7491], ["O", 0.4646, 0.4645, 0.9639]]}, "structure_after_r2scan": {"lattice_angstrom": [[9.567, 5.524, 0.0], [-9.567, 5.524, 0.0], [0.0, 0.0, 50.131]], "sites_fractional": [["Ga", 0.0009, 0.5, 0.5595], ["Ga", 0.1725, 0.8378, 0.5623], ["Ga", 0.0038, 0.0012, 0.5595], ["Ga", 0.1629, 0.3318, 0.5601], ["Ga", 0.3347, 0.6681, 0.5524], ["Ga", 0.3351, 0.171, 0.5601], ["Ga", 0.4991, 0.5108, 0.5617], ["Ga", 0.6771, 0.8389, 0.5627], ["Ga", 0.5012, 0.0038, 0.5577], ["Ga", 0.6673, 0.3381, 0.56], ["Ga", 0.836, 0.6651, 0.5618], ["Ga", 0.8327, 0.1701, 0.5562], ["N", 0.1689, 0.6713, 0.5464], ["N", 0.3348, 0.0024, 0.5467], ["N", 0.1671, 0.1683, 0.5467], ["N", 0.3299, 0.4985, 0.5461], ["N", 0.5073, 0.836, 0.5483], ["N", 0.5019, 0.3431, 0.5482], ["N", 0.6714, 0.6727, 0.5481], ["N", 0.8359, 0.002, 0.547], ["N", 0.6649, 0.1705, 0.5452], ["N", 0.8341, 0.5003, 0.5468], ["N", 0.0035, 0.8335, 0.5481], ["N", 0.0009, 0.3345, 0.5457], ["Ga", 0.1647, 0.6676, 0.5074], ["Ga", 0.3323, 0.0, 0.5081], ["Ga", 0.1666, 0.1667, 0.5082], ["Ga", 0.3329, 0.4973, 0.5072], ["Ga", 0.5037, 0.8357, 0.5076], ["Ga", 0.5005, 0.3349, 0.5089], ["Ga", 0.6679, 0.6676, 0.5091], ["Ga", 0.8339, 0.9995, 0.5081], ["Ga", 0.6665, 0.1682, 0.5071], ["Ga", 0.8329, 0.5001, 0.5083], ["Ga", 0.0003, 0.8327, 0.5089], ["Ga", 0.001, 0.3341, 0.5075], ["N", 0.0, 0.5, 0.4951], ["N", 0.1667, 0.8333, 0.4951], ["N", 0.0, 0.0, 0.4951], ["N", 0.1667, 0.3333, 0.4951], ["N", 0.3333, 0.6667, 0.4951], ["N", 0.3333, 0.1667, 0.4951], ["N", 0.5, 0.5, 0.4951], ["N", 0.6667, 0.8333, 0.4951], ["N", 0.5, 0.0, 0.4951], ["N", 0.6667, 0.3333, 0.4951], ["N", 0.8333, 0.6667, 0.4951], ["N", 0.8333, 0.1667, 0.4951], ["Ga", 0.0, 0.5, 0.4561], ["Ga", 0.1667, 0.8333, 0.4561], ["Ga", 0.0, 0.0, 0.4561], ["Ga", 0.1667, 0.3333, 0.4561], ["Ga", 0.3333, 0.6667, 0.4561], ["Ga", 0.3333, 0.1667, 0.4561], ["Ga", 0.5, 0.5, 0.4561], ["Ga", 0.6667, 0.8333, 0.4561], ["Ga", 0.5, 0.0, 0.4561], ["Ga", 0.6667, 0.3333, 0.4561], ["Ga", 0.8333, 0.6667, 0.4561], ["Ga", 0.8333, 0.1667, 0.4561], ["N", 0.1667, 0.6667, 0.4433], ["N", 0.3333, 1.0, 0.4433], ["N", 0.1667, 0.1667, 0.4433], ["N", 0.3333, 0.5, 0.4433], ["N", 0.5, 0.8333, 0.4433], ["N", 0.5, 0.3333, 0.4433], ["N", 0.6667, 0.6667, 0.4433], ["N", 0.8333, 1.0, 0.4433], ["N", 0.6667, 0.1667, 0.4433], ["N", 0.8333, 0.5, 0.4433], ["N", 0.0, 0.8333, 0.4433], ["N", 1.0, 0.3333, 0.4433], ["Ga", 0.1667, 0.6667, 0.4043], ["Ga", 0.3333, 1.0, 0.4043], ["Ga", 0.1667, 0.1667, 0.4043], ["Ga", 0.3333, 0.5, 0.4043], ["Ga", 0.5, 0.8333, 0.4043], ["Ga", 0.5, 0.3333, 0.4043], ["Ga", 0.6667, 0.6667, 0.4043], ["Ga", 0.8333, 1.0, 0.4043], ["Ga", 0.6667, 0.1667, 0.4043], ["Ga", 0.8333, 0.5, 0.4043], ["Ga", 0.0, 0.8333, 0.4043], ["Ga", 1.0, 0.3333, 0.4043], ["N", 0.0, 0.5, 0.3915], ["N", 0.1667, 0.8333, 0.3915], ["N", 0.0, 0.0, 0.3915], ["N", 0.1667, 0.3333, 0.3915], ["N", 0.3333, 0.6667, 0.3915], ["N", 0.3333, 0.1667, 0.3915], ["N", 0.5, 0.5, 0.3915], ["N", 0.6667, 0.8333, 0.3915], ["N", 0.5, 0.0, 0.3915], ["N", 0.6667, 0.3333, 0.3915], ["N", 0.8333, 0.6667, 0.3915], ["N", 0.8333, 0.1667, 0.3915], ["Ga", 0.0, 0.5, 0.3525], ["Ga", 0.1667, 0.8333, 0.3525], ["Ga", 0.0, 0.0, 0.3525], ["Ga", 0.1667, 0.3333, 0.3525], ["Ga", 0.3333, 0.6667, 0.3525], ["Ga", 0.3333, 0.1667, 0.3525], ["Ga", 0.5, 0.5, 0.3525], ["Ga", 0.6667, 0.8333, 0.3525], ["Ga", 0.5, 0.0, 0.3525], ["Ga", 0.6667, 0.3333, 0.3525], ["Ga", 0.8333, 0.6667, 0.3525], ["Ga", 0.8333, 0.1667, 0.3525], ["N", 0.1667, 0.6667, 0.3397], ["N", 0.3333, 1.0, 0.3397], ["N", 0.1667, 0.1667, 0.3397], ["N", 0.3333, 0.5, 0.3397], ["N", 0.5, 0.8333, 0.3397], ["N", 0.5, 0.3333, 0.3397], ["N", 0.6667, 0.6667, 0.3397], ["N", 0.8333, 1.0, 0.3397], ["N", 0.6667, 0.1667, 0.3397], ["N", 0.8333, 0.5, 0.3397], ["N", 0.0, 0.8333, 0.3397], ["N", 1.0, 0.3333, 0.3397], ["H", 0.3333, 1.0, 0.3193], ["H", 0.1667, 0.1667, 0.3193], ["H", 0.3333, 0.5, 0.3193], ["H", 0.5, 0.8333, 0.3193], ["H", 0.6667, 0.6667, 0.3193], ["H", 0.6667, 0.1667, 0.3193], ["H", 0.8333, 0.5, 0.3193], ["H", 0.0, 0.8333, 0.3193], ["H", 1.0, 0.3333, 0.3193], ["Ga", 0.9986, 0.513, 0.0048], ["Ga", 0.1487, 0.8122, 0.0011], ["Ga", 0.9972, 0.9984, 0.9989], ["Ga", 0.1661, 0.3343, 0.9995], ["Ga", 0.334, 0.665, 0.0012], ["Ga", 0.3278, 0.1643, 0.999], ["Ga", 0.5008, 0.4965, 0.9994], ["Ga", 0.6664, 0.8286, 0.999], ["Ga", 0.4967, 0.9927, 0.001], ["Ga", 0.6629, 0.3258, 0.9969], ["Ga", 0.8457, 0.6591, 0.0009], ["Ga", 0.8346, 0.1695, 0.9989], ["N", 0.1724, 0.6667, 0.0158], ["N", 0.3231, 0.9911, 0.0102], ["N", 0.1635, 0.1667, 0.0127], ["N", 0.3345, 0.4994, 0.0127], ["N", 0.5011, 0.829, 0.0134], ["N", 0.498, 0.3267, 0.0119], ["N", 0.6729, 0.6621, 0.0109], ["N", 0.8305, 0.9992, 0.0119], ["N", 0.6626, 0.1609, 0.0121], ["N", 0.8207, 0.4866, 0.0151], ["N", 0.9976, 0.8335, 0.0138], ["N", 0.0024, 0.3408, 0.012], ["Ga", 0.1684, 0.6675, 0.0536], ["Ga", 0.3317, 0.9992, 0.0509], ["Ga", 0.1663, 0.1666, 0.0514], ["Ga", 0.3333, 0.4997, 0.0515], ["Ga", 0.5006, 0.8329, 0.0519], ["Ga", 0.5007, 0.3324, 0.0509], ["Ga", 0.6675, 0.666, 0.0509], ["Ga", 0.8327, 0.9998, 0.0509], ["Ga", 0.6668, 0.167, 0.0511], ["Ga", 0.8301, 0.4978, 0.053], ["Ga", 0.9996, 0.8341, 0.0523], ["Ga", 0.0006, 0.3337, 0.0515], ["N", 0.0, 0.5, 0.0646], ["N", 0.1667, 0.8333, 0.0646], ["N", 0.0, 0.0, 0.0646], ["N", 0.1667, 0.3333, 0.0646], ["N", 0.3333, 0.6667, 0.0646], ["N", 0.3333, 0.1667, 0.0646], ["N", 0.5, 0.5, 0.0646], ["N", 0.6667, 0.8333, 0.0646], ["N", 0.5, 0.0, 0.0646], ["N", 0.6667, 0.3333, 0.0646], ["N", 0.8333, 0.6667, 0.0646], ["N", 0.8333, 0.1667, 0.0646], ["Ga", 0.0, 0.5, 0.1036], ["Ga", 0.1667, 0.8333, 0.1036], ["Ga", 0.0, 0.0, 0.1036], ["Ga", 0.1667, 0.3333, 0.1036], ["Ga", 0.3333, 0.6667, 0.1036], ["Ga", 0.3333, 0.1667, 0.1036], ["Ga", 0.5, 0.5, 0.1036], ["Ga", 0.6667, 0.8333, 0.1036], ["Ga", 0.5, 0.0, 0.1036], ["Ga", 0.6667, 0.3333, 0.1036], ["Ga", 0.8333, 0.6667, 0.1036], ["Ga", 0.8333, 0.1667, 0.1036], ["N", 0.1667, 0.6667, 0.1164], ["N", 0.3333, 1.0, 0.1164], ["N", 0.1667, 0.1667, 0.1164], ["N", 0.3333, 0.5, 0.1164], ["N", 0.5, 0.8333, 0.1164], ["N", 0.5, 0.3333, 0.1164], ["N", 0.6667, 0.6667, 0.1164], ["N", 0.8333, 1.0, 0.1164], ["N", 0.6667, 0.1667, 0.1164], ["N", 0.8333, 0.5, 0.1164], ["N", 0.0, 0.8333, 0.1164], ["N", 1.0, 0.3333, 0.1164], ["Ga", 0.1667, 0.6667, 0.1554], ["Ga", 0.3333, 1.0, 0.1554], ["Ga", 0.1667, 0.1667, 0.1554], ["Ga", 0.3333, 0.5, 0.1554], ["Ga", 0.5, 0.8333, 0.1554], ["Ga", 0.5, 0.3333, 0.1554], ["Ga", 0.6667, 0.6667, 0.1554], ["Ga", 0.8333, 1.0, 0.1554], ["Ga", 0.6667, 0.1667, 0.1554], ["Ga", 0.8333, 0.5, 0.1554], ["Ga", 0.0, 0.8333, 0.1554], ["Ga", 1.0, 0.3333, 0.1554], ["N", 0.0, 0.5, 0.1682], ["N", 0.1667, 0.8333, 0.1682], ["N", 0.0, 0.0, 0.1682], ["N", 0.1667, 0.3333, 0.1682], ["N", 0.3333, 0.6667, 0.1682], ["N", 0.3333, 0.1667, 0.1682], ["N", 0.5, 0.5, 0.1682], ["N", 0.6667, 0.8333, 0.1682], ["N", 0.5, 0.0, 0.1682], ["N", 0.6667, 0.3333, 0.1682], ["N", 0.8333, 0.6667, 0.1682], ["N", 0.8333, 0.1667, 0.1682], ["Ga", 0.0, 0.5, 0.2072], ["Ga", 0.1667, 0.8333, 0.2072], ["Ga", 0.0, 0.0, 0.2072], ["Ga", 0.1667, 0.3333, 0.2072], ["Ga", 0.3333, 0.6667, 0.2072], ["Ga", 0.3333, 0.1667, 0.2072], ["Ga", 0.5, 0.5, 0.2072], ["Ga", 0.6667, 0.8333, 0.2072], ["Ga", 0.5, 0.0, 0.2072], ["Ga", 0.6667, 0.3333, 0.2072], ["Ga", 0.8333, 0.6667, 0.2072], ["Ga", 0.8333, 0.1667, 0.2072], ["N", 0.1667, 0.6667, 0.22], ["N", 0.3333, 1.0, 0.22], ["N", 0.1667, 0.1667, 0.22], ["N", 0.3333, 0.5, 0.22], ["N", 0.5, 0.8333, 0.22], ["N", 0.5, 0.3333, 0.22], ["N", 0.6667, 0.6667, 0.22], ["N", 0.8333, 1.0, 0.22], ["N", 0.6667, 0.1667, 0.22], ["N", 0.8333, 0.5, 0.22], ["N", 0.0, 0.8333, 0.22], ["N", 1.0, 0.3333, 0.22], ["H", 0.3333, 1.0, 0.2403], ["H", 0.1667, 0.1667, 0.2403], ["H", 0.3333, 0.5, 0.2403], ["H", 0.5, 0.8333, 0.2403], ["H", 0.6667, 0.6667, 0.2403], ["H", 0.6667, 0.1667, 0.2403], ["H", 0.8333, 0.5, 0.2403], ["H", 0.0, 0.8333, 0.2403], ["H", 1.0, 0.3333, 0.2403], ["O", 0.7312, 0.8048, 0.7485], ["Si", 0.5532, 0.9822, 0.7243], ["Ca", 0.3564, 0.0217, 0.6192], ["O", 0.4833, 0.5708, 0.595], ["Ca", 0.0148, 0.6613, 0.6196], ["Ca", 0.6722, 0.1309, 0.9386], ["O", 0.4749, 0.6345, 0.7346], ["O", 0.9006, 0.0204, 0.6872], ["O", 0.6595, 0.2775, 0.8362], ["Ca", 0.1552, 0.9789, 0.9375], ["Si", 0.8859, 0.483, 0.7972], ["O", 0.9781, 0.3312, 0.6715], ["O", 0.9998, 0.9848, 0.9634], ["O", 0.5267, 0.0228, 0.5947], ["O", 0.2268, 0.0747, 0.7896], ["O", 0.2001, 0.1706, 0.7349], ["O", 0.9056, 0.7933, 0.6897], ["Si", 0.8732, 0.9678, 0.6169], ["O", 0.7362, 0.9559, 0.9217], ["Ca", 0.914, 0.4388, 0.9473], ["Ca", 0.9631, 0.1214, 0.9353], ["O", 0.8828, 0.4026, 0.8662], ["Ca", 0.5667, 0.9415, 0.7991], ["Ca", 0.1183, 0.2439, 0.6876], ["O", 0.4612, 0.7943, 0.9257], ["O", 0.281, 0.0163, 0.8388], ["O", 0.6613, 0.3051, 0.5969], ["Si", 0.8575, 0.9528, 0.826], ["Si", 0.2958, 0.0062, 0.808], ["O", 0.7285, 0.3555, 0.787], ["Si", 0.9614, 0.932, 0.6711], ["O", 0.6231, 0.2437, 0.6892], ["O", 0.7712, 0.0335, 0.8172], ["O", 0.0349, 0.9981, 0.9035], ["Ca", 0.8161, 0.8489, 0.8927], ["O", 0.9807, 0.4109, 0.7957], ["Ca", 0.9018, 0.3029, 0.7511], ["O", 0.1845, 0.3341, 0.962], ["O", 0.4902, 0.9685, 0.9641], ["O", 0.8619, 0.2031, 0.9635], ["Ca", 0.7721, 0.119, 0.671], ["O", 0.8066, 0.1734, 0.5925], ["Si", 0.6528, 0.2777, 0.7207], ["Si", 0.4137, 0.3795, 0.6619], ["Ca", 0.2765, 0.2688, 0.8138], ["O", 0.3361, 0.5431, 0.8784], ["O", 0.0669, 0.3293, 0.874], ["Ca", 0.9287, 0.6235, 0.7065], ["O", 0.3017, 0.6821, 0.9653], ["O", 0.8289, 0.6452, 0.5977], ["O", 0.5671, 0.5137, 0.6567], ["O", 0.192, 0.6514, 0.7607], ["O", 0.8974, 0.5207, 0.6617], ["O", 0.773, 0.8358, 0.8492], ["O", 0.6951, 0.3297, 0.9612], ["Si", 0.0316, 0.4984, 0.6685], ["Ca", 0.1843, 0.1824, 0.6219], ["O", 0.9899, 0.6426, 0.9768], ["Ca", 0.951, 0.2551, 0.8305], ["O", 0.6891, 0.5002, 0.8656], ["O", 0.1394, 0.5605, 0.6439], ["O", 0.6287, 0.7892, 0.9638], ["Ca", 0.6682, 0.3635, 0.649], ["Ca", 0.1561, 0.0735, 0.8671], ["O", 0.8545, 0.2574, 0.9099], ["O", 0.9123, 0.105, 0.6342], ["O", 0.1282, 0.0346, 0.6663], ["Ca", 0.4991, 0.4768, 0.8912], ["Si", 0.9683, 0.3774, 0.8914], ["O", 0.6089, 0.9325, 0.6996], ["Si", 0.2321, 0.4089, 0.8615], ["Ca", 0.9607, 0.937, 0.7642], ["O", 0.725, 0.8719, 0.6008], ["Ca", 0.6707, 0.6574, 0.6207], ["O", 0.8624, 0.8527, 0.8027], ["Ca", 0.4279, 0.4052, 0.7364], ["Ca", 0.259, 0.6048, 0.7224], ["O", 0.065, 0.5075, 0.9102], ["Ca", 0.2822, 0.5507, 0.9224], ["Si", 0.5709, 0.7538, 0.7565], ["O", 0.295, 0.3035, 0.8604], ["O", 0.317, 0.1843, 0.9616], ["Si", 0.3721, 0.8293, 0.9482], ["O", 0.4052, 0.9733, 0.7196], ["O", 0.8724, 0.8635, 0.6421], ["O", 0.7987, 0.4153, 0.7281], ["O", 0.5157, 0.3726, 0.8076], ["O", 0.6173, 0.6842, 0.9137], ["O", 0.5119, 0.2614, 0.7344], ["O", 0.278, 0.3802, 0.6495], ["Ca", 0.3126, 0.0577, 0.7501], ["O", 0.9895, 0.1602, 0.7645], ["O", 0.1585, 0.3353, 0.5965], ["Si", 0.328, 0.3321, 0.9517], ["O", 0.4176, 0.2395, 0.6508], ["O", 0.0205, 0.504, 0.5947], ["O", 0.2472, 0.8498, 0.7942], ["O", 0.1219, 0.3613, 0.7295], ["O", 0.326, 0.3498, 0.9199], ["O", 0.8507, 0.5315, 0.8259], ["Si", 0.1403, 0.2583, 0.7511], ["Ca", 0.257, 0.5469, 0.7922], ["O", 0.2582, 0.8561, 0.9352], ["O", 0.2025, 0.4255, 0.8299], ["Si", 0.667, 0.1642, 0.6049], ["O", 0.0111, 0.0828, 0.8349], ["O", 0.0996, 0.5862, 0.6959], ["O", 0.4782, 0.1074, 0.7994], ["O", 0.5467, 0.8933, 0.7521], ["O", 0.3731, 0.3469, 0.6937], ["O", 0.6746, 0.1459, 0.7331], ["Si", 0.6152, 0.8036, 0.9323], ["Ca", 0.7064, 0.647, 0.8224], ["O", 0.326, 0.1606, 0.5956], ["Si", 0.7649, 0.427, 0.8517], ["Ca", 0.2931, 0.5346, 0.6175], ["Ca", 0.7134, 0.8055, 0.7035], ["O", 0.0018, 0.0042, 0.5967], ["O", 0.1962, 0.8364, 0.5983], ["Si", 0.5879, 0.2791, 0.8072], ["Si", 0.1263, 0.7444, 0.7708], ["Ca", 0.9781, 0.325, 0.6201], ["O", 0.2624, 0.3647, 0.7721], ["Ca", 0.3738, 0.135, 0.6905], ["O", 0.6697, 0.1641, 0.6369], ["O", 0.9654, 0.6328, 0.7818], ["O", 0.517, 0.7139, 0.7874], ["O", 0.1031, 0.8403, 0.7499], ["O", 0.464, 0.4669, 0.9638]]}, "definitions": "The barrier for holes is the channel's valence edge less the insulator's, and that for electrons is the insulator's conduction edge less the channel's. By our own rule, the glass's valence edge passes over one filled level for every 20 anions, which in oxides usually puts it 0.2 to 0.7 eV under the highest, and with nitrogen can put it further. Its conduction edge passes over up to as many empty levels that are spread over fewer than ten atoms.", "run_times": ["r²SCAN and HSE06 on the channel's crystal (4 atoms): 11 s on 16 vCPUs (Intel Xeon).", "melt, quench and vibrations of the glass with PET-MAD, 6 runs (113 atoms): 1,828 to 2,548 s each on 4 vCPUs (AMD EPYC).", "r²SCAN relaxation of the glass in the DFT code, 6 runs (113 atoms): 233 to 663 s each on 16 vCPUs (AMD EPYC, Intel Xeon).", "levels of the glass in the DFT code, once with HSE06 and twice with dielectric-dependent PBE0, 6 runs (113 atoms): 206 to 513 s each on 16 vCPUs (AMD EPYC, Intel Xeon).", "melt and quench of the insulator on the channel with PET-MAD, 10 runs (297 atoms): 826 to 1,990 s each on 16 vCPUs (AMD EPYC, Intel Xeon).", "r²SCAN relaxation of the stack in the DFT code, 10 runs (387 atoms): 422 to 897 s each on 16 vCPUs (Intel Xeon)."]}